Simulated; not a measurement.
{"formula": "MnH2I2", "space_group": "C2/m", "property": "relaxed structure and formation energy", "method": {"name": "r²SCAN+U+rVV10 (U = 1.7 eV on Mn)", "program": "our DFT code", "known_error": "On oxides and halides with a U in our tests, it missed measured formation enthalpies by 0.03 eV per atom and volumes by 2% on average. Its competing phases and elements may have used any of our builds. Put on one zero, their energies agreed within 0.13 meV per atom in nine of ten, but about one magnetic run in fifty ended in another state."}, "notes": ["The values with spin–orbit coupling rest on a further run, with no atom moved and the spins started along c. All the others leave it out. In our tests on six compounds, our DFT code and VASP differed by 0.01 eV per atom on average in the coupling's effect on the formation energy.", "The hull is built from a list of measured and predicted phases of these elements, in the same method. Most of those were relaxed by a learned potential and then loosely by DFT, which in a few left the potential's cell as it was.", "The energies of the metals with a U, and of O₂, F₂ and Cl₂, each have a shift that is fitted to measured formation enthalpies.", "The formation energy leaves out zero-point energy, which matters with so much hydrogen.", "The formation energy is relative to Mn's fitted energy, H₂ molecules and solid I₂.", "In our tests on five chlorides and bromides, the gap in r²SCAN with a U was up to 1.5 eV too narrow.", "With spin–orbit coupling a gap in r²SCAN+U+rVV10 is usually too narrow, so it needn't be nearer the real one than the gap without.", "r²SCAN+U+rVV10 can choose the wrong magnetic order, or give one to a crystal that really has none."], "caution": "Some of these results are doubtful; see the notes after them.", "structure": {"cell": {"a": 7.171, "b": 4.147, "c": 8.98, "beta": 90.4}, "sites": [["Mn", "2a", 0, 0, 0], ["H", "4i", 0.0433, 0, 0.5231], ["I", "4i", 0.3319, 0, 0.8142]], "relaxed_in": "r²SCAN+U+rVV10 (U = 1.7 eV on Mn)", "before_relaxation": {"source": "a calculated one from the Alexandria database", "space_group": "C2/m", "cell": {"a": 7.166, "b": 4.139, "c": 9.437, "beta": 92.6}, "sites": [["Mn", "2a", 0, 0, 0], ["H", "4i", 0.0326, 0, 0.5324], ["I", "4i", 0.3231, 0, 0.8244]]}}, "values": {"formation_energy_eV_per_atom": -0.494, "energy_above_hull_meV_per_atom": 15, "band_gap_eV": 2.82, "gap_is_direct": false, "least_direct_gap_eV": 3.39, "density_g_per_cm3": 3.86, "volume_Å3_per_atom": 26.71, "magnetic_order": "ferromagnetic", "kind_of_order_is_decided_in_this_method": false, "net_moment_μB_per_formula_unit": 5.0, "formation_energy_with_spin_orbit_eV_per_atom": -0.483, "band_gap_with_spin_orbit_eV": 2.5, "dimensions_of_bonding": 2, "is_polar": false, "nearest_neighbours_Å": {"H–H": 0.74, "Mn–I": 2.92}, "neighbours": {"Mn": "6 I at 2.92 Å [MnI₆ octahedron]", "H": "1 H at 0.74 Å", "I": "3 Mn at 2.92 Å"}, "lowest_mixture_of_other_formulas": [{"formula": "MnI2", "space_group": "P-3m1", "share_of_atoms": 0.6, "formation_energy_eV_per_atom": -0.848, "structure_is_from": "the Materials Project"}, {"formula": "H2", "share_of_atoms": 0.4}], "energy_above_that_mixture_meV_per_atom": 15}, "notes_on_the_results": {"notes": ["DFT reaches this structure both by itself and after a learned potential has taken the relaxation's first steps. No distortion of lower symmetry was looked for, except any that an order of spins or orbitals brings, so the crystal may be unstable against one.", "The lowest orders that were compared lie within 1 meV per magnetic atom of each other, so in this method the crystal would order only below about 10 K, if at all, unless other pairs of spins couple more strongly.", "Through its 6 I, Mn shares edges with 6 Mn.", "The strongest bonds, judged by their lengths, form layers and separate H₂ groups, and the shortest contact between those is H–I at 3.32 Å.", "Another structure of this formula, one from Alexandria in space group C2/m too, lies 1 meV per atom above the crystal, which counts as a tie, and its volume is about 5% larger.", "The magnetic order is undecided, since the lowest states are too close to rank with confidence.", "Occupations of the d shells' natural orbitals, out of 1 for each spin, with U = 1.7 eV on Mn: Mn, majority 1.00 × 5 and minority 0.11 × 2, 0.02 × 3.", "The band gap runs from the top of the valence bands at the zone-boundary point k = (0, 0, 0.5) in the majority spin to the bottom of the conduction bands at the zone-boundary point k = (1, 0, −0.5) in the other. The least direct gap within one spin lies at the zone-boundary point k = (1, 0, −0.5). Here k is in the reciprocal axes of the conventional cell."]}, "run_times": {"relaxation_and_ground_state": ["The learned potential PET-OMat, first guess at the structure, which DFT may not use (5 atoms): 11 s on 4 vCPUs (AMD EPYC).", "Our DFT code, r²SCAN+U+rVV10 single point, 15 runs (spin-polarised): from 3 s (5 atoms, 48 k-points, light settings) to 14 s (5 atoms, 72 k-points) on 4 vCPUs, summing to 98 s.", "Our DFT code, r²SCAN+U+rVV10 single point, 2 runs (20 atoms, spin-polarised, light settings): 10 s (25 k-points) and 13 s (32 k-points) on 16 vCPUs (Intel Xeon).", "Our DFT code, r²SCAN+U+rVV10 relaxation, 5 runs (spin-polarised): from 7 s (5 atoms, 72 k-points, 2 steps) to 19 s (5 atoms, 324 k-points, 5 steps) on 16 vCPUs, summing to 59 s.", "Our DFT code, r²SCAN+U+rVV10 relaxation (5 atoms, 50 k-points, spin-polarised, 7 steps): 8 s on 4 vCPUs (AMD EPYC).", "Our DFT code, r²SCAN+U+rVV10 single point with band energies, 2 runs (5 atoms, 324 k-points, spin-polarised): 6 s (bands at 126 k-points) and 11 s (bands at 55 k-points) on 16 vCPUs.", "Our DFT code, r²SCAN+U+rVV10 single point with band energies (5 atoms, 50 k-points, bands at 12 k-points, spin-polarised): 10 s on 4 vCPUs (Intel Xeon).", "Our DFT code, r²SCAN+U+rVV10+SOC single point with band energies (5 atoms, 50 k-points, bands at 12 k-points): 13 s on 4 vCPUs (Intel Xeon).", "Our DFT code, r²SCAN+U+rVV10+SOC single point with band energies (5 atoms, 50 k-points, with a search for the band edges over many further k-points): 8 s on 16 vCPUs (Intel Xeon).", "Together these used 38 vCPU-minutes."]}}